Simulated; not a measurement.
{"formula": "LiBeB14", "space_group": "Imma", "property": "phonon spectrum", "method": {"name": "harmonic phonons by finite displacements in r²SCAN", "program": "Our DFT code for the forces and phonopy 4.13 for the interpolation, with our own scripts for the force constants and sums", "known_error": "In our tests of r²SCAN, 11 of 136 crystals with a measured structure had an imaginary mode, and in 7 crystals whose lowest mode was at 20i to 73i cm⁻¹, VASP's lay within 9 cm⁻¹ of it."}, "notes": ["The force constants are from frozen waves at 5 distinct wavevectors, on a superlattice that is at least 11 Å across.", "The electrons are smeared by 0.15 eV, which weakens any anomaly that comes from the Fermi surface.", "The zone's boundary is listed only where a wave doubles the cell.", "In a metal an imaginary mode can depend on the functional: in our test on a compound without moments, one of about 70i cm⁻¹ in r²SCAN was a real 75 in PBEsol.", "The k-points can move a metal's low modes far: in our tests a denser mesh raised one by half in one metal, and made a large imaginary one real in another.", "The dispersion's lines are in the reciprocal axes of the conventional cell, and run from Γ up to the wave that doubles the primitive cell. A point with * is interpolated, which is least sure for the lowest branches, and can make a real mode imaginary. Only the lowest and the highest modes are listed, and … stands for the rest.", "A negative frequency is an imaginary one.", "Wavevectors q are in the reciprocal axes of the conventional cell. After ≡ comes the shortest equivalent one."], "caution": "Some of these results are doubtful; see the notes after them.", "structure": {"cell": {"a": 5.722, "b": 10.193, "c": 8.091}, "sites": [["Li", "4e", 0, 0.25, 0.6491], ["Be", "4c", 0.25, 0.25, 0.25], ["B", "8h", 0, 0.0887, 0.1688], ["B", "8h", 0, 0.161, 0.3723], ["B", "8h", 0, 0.1674, 0.9674], ["B", "16j", 0.1608, 0.0627, 0.8362], ["B", "16j", 0.2488, 0.0812, 0.4551]], "relaxed_in": "r²SCAN", "starting_structure": "a calculated one from the Alexandria database"}, "values": {"has_imaginary_modes": true, "most_imaginary_frequency_cm-1": -215, "most_imaginary_at": "Γ", "highest_frequency_cm-1": 1123, "optical_frequencies_at_gamma_cm-1": [-215, -137, -86, 95, 184, 185, 197, 228, 262, 267, 303, 307, 317, 325, 372, 401, 413, 431, 451, 451, 477, 480, 498, 520, 537, 538, 550, 561, 564, 565, 568, 586, 590, 592, 593, 594, 599, 607, 617, 622, 634, 634, 656, 676, 676, 677, 682, 684, 698, 703, 707, 717, 717, 727, 733, 737, 738, 746, 748, 750, 754, 757, 767, 768, 775, 780, 782, 782, 783, 790, 791, 799, 799, 809, 816, 816, 826, 833, 840, 842, 855, 857, 858, 874, 876, 887, 903, 1010, 1042, 1051, 1064, 1107, 1118], "frequencies_at_zone_boundary_cm-1": {"q = (0, 1/2, 1/2)": [-206, -92, -72, 94, 179, 186, 192, 200, 223, 232, 232, 244, 256, 266, 312, 332, 341, 365, 384, 388, 408, 417, 425, 441, 475, 512, 516, 540, 542, 548, 550, 554, 575, 575, 576, 579, 588, 600, 607, 609, 612, 614, 638, 641, 645, 649, 653, 657, 668, 675, 690, 697, 700, 705, 706, 718, 721, 727, 730, 738, 740, 745, 754, 758, 763, 764, 766, 768, 778, 782, 789, 791, 798, 802, 803, 811, 821, 823, 825, 830, 833, 841, 848, 851, 862, 866, 868, 877, 884, 901, 1022, 1048, 1049, 1051, 1115, 1122], "q = (0, 0, 1) ≡ (0, 1, 0)": [-198, -53, -45, 96, 176, 178, 187, 189, 194, 246, 253, 262, 286, 311, 348, 351, 353, 368, 376, 376, 396, 399, 415, 487, 489, 516, 530, 530, 536, 537, 545, 554, 558, 572, 573, 578, 591, 596, 597, 601, 604, 607, 608, 616, 636, 638, 645, 667, 678, 689, 689, 691, 692, 698, 707, 709, 710, 714, 724, 736, 739, 740, 745, 753, 758, 762, 762, 772, 775, 779, 784, 789, 792, 794, 799, 817, 826, 826, 832, 834, 839, 841, 844, 850, 860, 860, 870, 892, 908, 908, 1031, 1043, 1045, 1063, 1107, 1120], "q = (1/2, 0, 1/2)": [-184, -142, 122, 127, 158, 162, 162, 193, 193, 208, 242, 256, 267, 279, 325, 325, 348, 357, 379, 382, 383, 394, 415, 471, 507, 518, 520, 521, 532, 539, 555, 558, 567, 574, 575, 589, 590, 602, 602, 609, 621, 626, 628, 631, 631, 646, 656, 666, 672, 675, 677, 685, 694, 697, 703, 710, 724, 728, 735, 736, 742, 746, 747, 748, 751, 761, 764, 765, 770, 776, 778, 785, 786, 790, 803, 808, 820, 822, 833, 837, 840, 844, 848, 854, 859, 866, 872, 873, 878, 911, 1024, 1045, 1046, 1055, 1110, 1122], "q = (1/2, 1/2, 0)": [-167, -167, 132, 132, 148, 148, 190, 190, 221, 221, 257, 257, 284, 284, 307, 307, 353, 353, 395, 395, 414, 414, 431, 431, 494, 494, 530, 530, 542, 542, 567, 567, 570, 570, 578, 578, 592, 592, 603, 603, 632, 632, 635, 635, 645, 645, 661, 661, 674, 674, 684, 684, 688, 688, 705, 705, 720, 720, 729, 729, 737, 737, 743, 743, 762, 762, 765, 765, 773, 773, 783, 783, 800, 800, 807, 807, 816, 816, 825, 825, 838, 838, 853, 853, 865, 865, 879, 879, 905, 905, 1037, 1037, 1048, 1048, 1119, 1119]}, "dispersion_cm-1": {"(ζ, 0, 0)": {"ζ = 0": [-215, -137, -86, 0, 0, 0, 95, 184, 185, 197, 228, 262, 267, 303, 307, 317, 325, "…", 1042, 1051, 1064, 1107, 1118], "ζ = 1/2*": [-171, -161, 133, 144, 144, 146, 182, 205, 224, 228, 238, 248, 271, 304, 315, "…", 1037, 1045, 1052, 1112, 1123], "ζ = 1": [-198, -53, -45, 96, 176, 178, 187, 189, 194, 246, 253, 262, 286, 311, 348, "…", 1043, 1045, 1063, 1107, 1120]}, "(0, ζ, 0)": {"ζ = 0": [-215, -137, -86, 0, 0, 0, 95, 184, 185, 197, 228, 262, 267, 303, 307, 317, 325, "…", 1042, 1051, 1064, 1107, 1118], "ζ = 1/2*": [-207, -102, -69, 93, 120, 124, 185, 186, 186, 206, 254, 263, 272, 299, 328, "…", 1042, 1048, 1063, 1115, 1115], "ζ = 1": [-198, -53, -45, 96, 176, 178, 187, 189, 194, 246, 253, 262, 286, 311, 348, "…", 1043, 1045, 1063, 1107, 1120]}, "(0, 0, ζ)": {"ζ = 0": [-215, -137, -86, 0, 0, 0, 95, 184, 185, 197, 228, 262, 267, 303, 307, 317, 325, "…", 1042, 1051, 1064, 1107, 1118], "ζ = 1/2*": [-206, -90, -75, 91, 142, 183, 187, 198, 217, 235, 238, 250, 269, 274, 304, "…", 1049, 1049, 1051, 1110, 1123], "ζ = 1": [-198, -53, -45, 96, 176, 178, 187, 189, 194, 246, 253, 262, 286, 311, 348, "…", 1043, 1045, 1063, 1107, 1120]}}, "density_of_states": {"bin_width_cm-1": 100, "percent_of_modes": [1, 5, 6, 6, 5, 14, 16, 22, 16, 1, 4, 2], "percent_imaginary": 2.5}, "mean_frequency_cm-1": null, "zero_point_energy_meV_per_atom": null, "vibrational_entropy_J_per_K_mol_atoms": null, "isochoric_heat_capacity_J_per_K_mol_atoms": null}, "ground_state": {"method": "r²SCAN", "program": "our DFT code", "energy_above_hull_meV_per_atom": 7, "magnetic_order": "none"}, "notes_on_the_results": {"notes": ["The imaginary modes weren't calculated again with more k-points, although too few can make one where the bands are steep.", "There are imaginary modes at 5 of the 5 wavevectors that were calculated. The lowest calculated mode is 215i cm⁻¹ at Γ. It has 98% of its kinetic energy on Be. Be moves furthest. So the crystal, as calculated, would distort at 0 K, unless zero-point motion prevents it. Heat can make such a structure stable, which harmonic phonons can't show.", "The sums over the modes don't count as values, since they need every mode to be real. With every imaginary mode, which is 2.5% of all, taken as a real one of the same size, the sums over the zone give a mean frequency of 622 cm⁻¹, a zero-point energy of 115.7 meV per atom, and at 298 K an entropy of 8.5 and a heat capacity of 12.7 J/(K·mol of atoms). The lowest gap in the spectrum runs from 918 to 1010 cm⁻¹.", "The remaining notes are on the crystal's structure and ground state.", "The ground state's Fermi level lies about 0.6 eV below a gap of about 1.6 eV, with 2 holes between them for every 32 atoms."]}, "run_times": {"this_property": ["Our DFT code, r²SCAN single point, 124 runs: from 8 s (32 atoms, 192 k-points) to 64 s (64 atoms, 96 k-points) on 16 vCPUs, summing to 67 min.", "phonopy, phonon spectrum and thermal properties from given force constants (32 atoms): 5 s on 4 vCPUs (Intel Xeon).", "phonopy, phonon density of states from given force constants (32 atoms): 4 s on 4 vCPUs (Intel Xeon).", "phonopy, phonon dispersion from given force constants (32 atoms): 2 s on 4 vCPUs (Intel Xeon).", "Together these used 18 vCPU-hours."]}}